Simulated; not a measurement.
{"formula": "Sr2SmCu2NbO8", "space_group": "I4/mcm", "property": "phonon spectrum", "method": {"name": "harmonic phonons by finite displacements in r²SCAN", "program": "Our DFT code for the forces and phonopy 4.13 for the interpolation, with our own scripts for the force constants and sums", "known_error": "In our tests of r²SCAN, 11 of 136 crystals with a measured structure had an imaginary mode, and in 7 crystals whose lowest mode was at 20i to 73i cm⁻¹, VASP's lay within 9 cm⁻¹ of it."}, "notes": ["The force constants are from frozen waves at 4 distinct wavevectors, on a superlattice that is at least 10 Å across.", "The LO–TO splitting is from Born charges and ε∞ found by perturbation theory in our DFT code with PBEsol+U, on the crystal as relaxed in PBEsol+U, with a U of 7 eV on Cu, so the longitudinal modes and the highest frequency are less sure than the rest.", "The zone's boundary is listed only where a wave doubles the cell.", "The dispersion's lines are in the reciprocal axes of the conventional cell, and run from Γ up to the wave that doubles the primitive cell. A point with * is interpolated, which is least sure for the lowest branches, and can make a real mode imaginary. At ζ = 0 the longitudinal modes have their shift for that direction.", "A negative frequency is an imaginary one.", "Wavevectors q are in the reciprocal axes of the conventional cell.", "Our tests of these vibrations against measurement had no crystal with a partly filled 4f shell in the core.", "The remaining notes are on the crystal's structure and ground state.", "Sm is calculated as trivalent, with its 4f electrons held in the core, so their moment and levels are left out. Its PAW file is pslibrary's, regenerated with an added f projector that was set by agreement with VASP.", "Sm's empty 4f level may really lie below the conduction band, and narrow the gap.", "r²SCAN can choose the wrong magnetic order, or give one to a crystal that really has none."], "caution": "Some of these results are doubtful; see the notes after them.", "structure": {"cell": {"a": 5.469, "c": 23.32}, "sites": [["Sr", "8g", 0, 0.5, 0.0996], ["Sm", "4b", 0, 0.5, 0.25], ["Cu", "8f", 0, 0, 0.1795], ["Nb", "4c", 0, 0, 0], ["O", "8f", 0, 0, 0.0836], ["O", "8h", 0.1838, 0.6838, 0], ["O", "16l", 0.2476, 0.7476, 0.3146]], "relaxed_in": "r²SCAN", "starting_structure": "a calculated one from the Materials Project"}, "values": {"has_imaginary_modes": true, "most_imaginary_frequency_cm-1": -88, "most_imaginary_at": "Γ", "highest_frequency_cm-1": 855, "optical_frequencies_at_gamma_cm-1": [-88, -88, 68, 68, 76, 76, 82, 82, 95, 103, 103, 106, 115, 115, 117, 126, 126, 132, 138, 138, 139, 145, 145, 148, 149, 153, 153, 157, 159, 159, 165, 169, 190, 194, 218, 226, 226, 244, 271, 271, 282, 282, 282, 290, 291, 293, 293, 302, 302, 307, 307, 320, 335, 335, 375, 375, 381, 381, 409, 409, 423, 425, 431, 431, 435, 452, 508, 517, 521, 521, 553, 581, 585, 585, 588, 588, 617, 619, 626, 712, 855], "frequencies_at_zone_boundary_cm-1": {"q = (0, 0, 1)": [-88, -88, 41, 41, 46, 46, 58, 58, 75, 83, 90, 90, 94, 102, 102, 106, 115, 115, 120, 124, 124, 138, 138, 147, 147, 148, 150, 157, 157, 158, 161, 162, 162, 165, 194, 194, 200, 220, 242, 242, 244, 250, 250, 276, 276, 282, 290, 299, 299, 302, 302, 311, 311, 320, 335, 335, 375, 375, 381, 381, 408, 408, 408, 422, 425, 431, 431, 435, 450, 509, 517, 521, 521, 555, 581, 585, 585, 588, 588, 612, 623, 711, 734, 855], "q = (1/2, 1/2, 0)": [-60, -59, 56, 79, 84, 84, 85, 85, 96, 98, 100, 100, 107, 107, 110, 117, 117, 125, 129, 130, 139, 140, 141, 146, 167, 168, 168, 170, 178, 182, 186, 188, 191, 195, 197, 206, 235, 246, 265, 268, 268, 276, 276, 277, 283, 283, 291, 300, 307, 311, 313, 313, 325, 325, 340, 360, 363, 363, 363, 367, 367, 374, 429, 438, 445, 455, 470, 473, 502, 502, 504, 505, 522, 525, 568, 568, 575, 575, 579, 587, 600, 604, 812, 812], "q = (1/2, 0, 1/2)": [78, 78, 88, 88, 93, 93, 97, 97, 101, 101, 106, 106, 108, 108, 124, 124, 129, 129, 136, 136, 150, 150, 155, 155, 161, 161, 165, 165, 173, 173, 185, 185, 210, 210, 223, 223, 237, 237, 238, 238, 246, 246, 254, 254, 266, 266, 285, 285, 295, 295, 308, 308, 310, 310, 323, 323, 344, 344, 374, 374, 402, 402, 429, 429, 440, 440, 467, 467, 493, 493, 496, 496, 545, 545, 550, 550, 569, 569, 623, 623, 633, 633, 817, 817]}, "dispersion_cm-1": {"(ζ, 0, 0)": {"ζ = 0": [-88, 0, 0, 0, 64, 68, 68, 76, 82, 82, 95, 99, 103, 106, 113, 115, 117, 126, 126, 132, 138, 138, 139, 145, 145, 148, 149, 152, 153, 156, 157, 159, 165, 169, 190, 194, 218, 220, 226, 237, 244, 271, 271, 281, 282, 287, 290, 291, 293, 293, 302, 303, 307, 307, 320, 335, 370, 375, 375, 381, 408, 409, 409, 423, 425, 431, 431, 435, 452, 508, 517, 521, 548, 553, 581, 585, 585, 588, 617, 619, 626, 665, 712, 855], "ζ = 1/2*": [76, 81, 86, 91, 93, 94, 94, 99, 102, 102, 104, 105, 105, 109, 122, 128, 130, 131, 132, 136, 149, 152, 153, 156, 161, 163, 163, 166, 171, 175, 185, 185, 209, 214, 216, 234, 236, 238, 238, 239, 240, 246, 247, 263, 266, 270, 281, 284, 285, 306, 308, 308, 310, 316, 321, 326, 329, 354, 374, 374, 399, 404, 427, 433, 435, 442, 466, 468, 493, 493, 496, 496, 544, 545, 550, 550, 568, 569, 623, 623, 632, 633, 816, 817], "ζ = 1": [-88, -88, 41, 41, 46, 46, 58, 58, 75, 83, 90, 90, 94, 102, 102, 106, 115, 115, 120, 124, 124, 138, 138, 147, 147, 148, 150, 157, 157, 158, 161, 162, 162, 165, 194, 194, 200, 220, 242, 242, 244, 250, 250, 276, 276, 282, 290, 299, 299, 302, 302, 311, 311, 320, 335, 335, 375, 375, 381, 381, 408, 408, 408, 422, 425, 431, 431, 435, 450, 509, 517, 521, 521, 555, 581, 585, 585, 588, 588, 612, 623, 711, 734, 855]}, "(ζ, ζ, 0)": {"ζ = 0": [-88, 0, 0, 0, 64, 68, 68, 76, 82, 82, 95, 99, 103, 106, 113, 115, 117, 126, 126, 132, 138, 138, 139, 145, 145, 148, 149, 152, 153, 156, 157, 159, 165, 169, 190, 194, 218, 220, 226, 237, 244, 271, 271, 281, 282, 287, 290, 291, 293, 293, 302, 303, 307, 307, 320, 335, 370, 375, 375, 381, 408, 409, 409, 423, 425, 431, 431, 435, 452, 508, 517, 521, 548, 553, 581, 585, 585, 588, 617, 619, 626, 665, 712, 855], "ζ = 1/4*": [-10, 64, 75, 82, 83, 85, 90, 91, 94, 100, 107, 111, 115, 116, 119, 120, 127, 130, 130, 131, 133, 133, 138, 152, 162, 164, 165, 166, 169, 170, 171, 181, 184, 204, 211, 219, 230, 232, 236, 244, 244, 253, 260, 266, 269, 277, 288, 289, 297, 302, 307, 308, 312, 318, 326, 345, 346, 363, 369, 373, 394, 411, 420, 425, 435, 437, 460, 460, 464, 486, 515, 530, 539, 551, 556, 567, 576, 579, 605, 619, 620, 625, 778, 841], "ζ = 1/2": [-60, -59, 56, 79, 84, 84, 85, 85, 96, 98, 100, 100, 107, 107, 110, 117, 117, 125, 129, 130, 139, 140, 141, 146, 167, 168, 168, 170, 178, 182, 186, 188, 191, 195, 197, 206, 235, 246, 265, 268, 268, 276, 276, 277, 283, 283, 291, 300, 307, 311, 313, 313, 325, 325, 340, 360, 363, 363, 363, 367, 367, 374, 429, 438, 445, 455, 470, 473, 502, 502, 504, 505, 522, 525, 568, 568, 575, 575, 579, 587, 600, 604, 812, 812]}, "(0, 0, ζ)": {"ζ = 0": [-88, -88, 0, 0, 0, 68, 68, 76, 76, 82, 82, 95, 103, 103, 106, 115, 115, 117, 126, 126, 132, 138, 138, 145, 145, 148, 149, 153, 153, 157, 159, 159, 163, 165, 169, 194, 208, 221, 226, 226, 244, 271, 271, 281, 281, 282, 290, 293, 293, 302, 302, 307, 307, 320, 335, 335, 375, 375, 381, 381, 409, 409, 418, 423, 425, 431, 431, 436, 452, 508, 517, 521, 521, 553, 581, 585, 585, 588, 588, 617, 619, 712, 721, 855], "ζ = 1/2*": [-88, -88, 22, 22, 40, 61, 61, 66, 66, 87, 87, 94, 103, 103, 105, 114, 115, 115, 119, 125, 125, 138, 138, 146, 146, 148, 149, 157, 157, 159, 159, 159, 159, 167, 181, 194, 206, 220, 231, 231, 244, 264, 264, 277, 277, 282, 290, 297, 297, 302, 302, 309, 309, 320, 335, 335, 375, 375, 381, 381, 409, 409, 413, 423, 424, 431, 431, 436, 451, 508, 517, 521, 521, 554, 581, 585, 585, 588, 588, 614, 621, 711, 728, 855], "ζ = 1": [-88, -88, 41, 41, 46, 46, 58, 58, 75, 83, 90, 90, 94, 102, 102, 106, 115, 115, 120, 124, 124, 138, 138, 147, 147, 148, 150, 157, 157, 158, 161, 162, 162, 165, 194, 194, 200, 220, 242, 242, 244, 250, 250, 276, 276, 282, 290, 299, 299, 302, 302, 311, 311, 320, 335, 335, 375, 375, 381, 381, 408, 408, 408, 422, 425, 431, 431, 435, 450, 509, 517, 521, 521, 555, 581, 585, 585, 588, 588, 612, 623, 711, 734, 855]}}, "density_of_states": {"bin_width_cm-1": 50, "percent_of_modes": [1, 11, 16, 13, 8, 10, 9, 5, 6, 4, 5, 5, 4, 0, 0, 1, 1, 0], "percent_imaginary": 0.4}, "mean_frequency_cm-1": null, "zero_point_energy_meV_per_atom": null, "vibrational_entropy_J_per_K_mol_atoms": null, "isochoric_heat_capacity_J_per_K_mol_atoms": null}, "ground_state": {"method": "r²SCAN", "program": "our DFT code", "energy_above_hull_meV_per_atom": 0, "magnetic_order_without_4f_moments": "antiferromagnetic"}, "notes_on_the_results": {"notes": ["There are imaginary modes at 3 of the 4 wavevectors that were calculated. The lowest calculated mode is 88i cm⁻¹ at Γ. It has 52% of its kinetic energy on Nb and 43% on O, and moves the atoms mostly perpendicular to c. O moves furthest. So the crystal would distort at 0 K, unless zero-point motion prevents it. Heat can make such a structure stable, which harmonic phonons can't show.", "The optical frequencies at Γ are without the shift of the longitudinal modes, which takes none above the highest.", "The sums over the modes don't count as values, since they need every mode to be real. With every imaginary mode, which is 0.4% of all, taken as a real one of the same size, the sums over the zone give a mean frequency of 294 cm⁻¹, a zero-point energy of 54.6 meV per atom, and at 298 K an entropy of 24.0 and a heat capacity of 20.5 J/(K·mol of atoms).", "The forces are those of its calculated antiferromagnetic order at 0 K.", "The remaining notes are on the crystal's structure and ground state.", "Without a U, the gap in r²SCAN of a compound with moments on an open d shell can be several times too narrow."]}, "run_times": {"this_property": ["Our DFT code, r²SCAN single point, 60 runs (spin-polarised): from 46 s (28 atoms, 200 k-points) to 6.6 min (56 atoms, 100 k-points) on 16 vCPUs (AMD EPYC), summing to 4.0 h.", "Our DFT code, PBEsol+U single point, 2 runs (28 atoms, 25 k-points, spin-polarised): 38 to 43 s each on 4 vCPUs (AMD EPYC).", "Our DFT code, PBEsol+U single point (28 atoms, 147 k-points, spin-polarised): 41 s on 16 vCPUs (AMD EPYC).", "Our DFT code, PBEsol+U search for the lowest filling of the orbitals (28 atoms, 9 k-points, spin-polarised, light settings): 16 s on 4 vCPUs (AMD EPYC).", "Our DFT code, PBEsol+U relaxation (28 atoms, 25 k-points, spin-polarised, 9 steps): 94 s on 16 vCPUs (AMD EPYC).", "Our DFT code, PBEsol+U single point with band energies, 3 runs (28 atoms, 147 k-points, spin-polarised): from 38 s (bands at 30 k-points) to 52 s (bands at 42 k-points) on 16 vCPUs (AMD EPYC), summing to 2.1 min.", "Our DFT code, PBEsol+U DFPT permittivity and Born charges with their ground state (28 atoms, 64 k-points, spin-polarised): 30 min on 32 vCPUs (Intel Xeon).", "phonopy, phonon spectrum and thermal properties from given force constants (28 atoms): 8 s on 4 vCPUs (AMD EPYC).", "phonopy, phonon density of states from given force constants (28 atoms): 4 s on 4 vCPUs (AMD EPYC).", "phonopy, phonon dispersion from given force constants (28 atoms): 2 s on 4 vCPUs (AMD EPYC).", "Together these used 81 vCPU-hours."]}}